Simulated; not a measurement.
{"formula": "ZnInGaO4", "space_group": "R3m", "property": "point defect", "of": {"defect": "La on Zn's site"}, "method": {"name": "r²SCAN supercell at one k-point, searched from several starting structures in PBEsol, corrected for its size, and set against HSE06's band edges, with the energies of the states that are stable or nearly so from a larger supercell of 175 atoms", "program": "VASP 6.6.1, with our DFT code for the band edges and the permittivity, and pydefect 0.10.1 for the correction", "known_error": "Twenty donors' levels were 0.15 eV from measured ones on average, but the seven deeper than 0.1 eV were 0.4 off and the worst 1.4; formation energies were 0.5 eV off for Schottky and Frenkel pairs, nearly all in halides, and a like calculation of neutral oxygen vacancies was 0.8 eV off; those tests had no larger supercell."}, "notes": ["Charges from +1 to −1 were calculated, in a supercell of 63 atoms whose images lie 9.9 Å apart. There, at one mean-value k-point, away from Γ, VASP relaxed eleven defect structures with PBEsol, and then, with r²SCAN, the best at each charge that the defect held. A relaxation stops, often at its first step in the second functional, once it is predicted to gain under 4 meV more in the first or 8 meV in the second, and that gain is counted. One that runs out of steps may have up to 50 meV left. The size correction (after Kumagai and Oba) uses a static permittivity of 9.4 to 13.0 by axis.", "The remaining notes are on the crystal's structure and ground state.", "The gap of an oxide of Zn, Cd, In or tetravalent Sn in r²SCAN is often half the real one."], "caution": "Some of these results are doubtful; see the notes after them.", "structure": {"cell": {"a": 3.311, "c": 25.764}, "sites": [["Zn", "3a", 0, 0, 0], ["In", "3a", 0, 0, 0.2157], ["Ga", "3a", 0, 0, 0.4316], ["O", "3a", 0, 0, 0.0977], ["O", "3a", 0, 0, 0.3553], ["O", "3a", 0, 0, 0.5074], ["O", "3a", 0, 0, 0.9235]], "relaxed_in": "r²SCAN", "starting_structure": "a calculated one from the Materials Project"}, "values": {"host_band_gap_eV": 3.01, "stable_charges": [1, 0], "further_charges_may_be_stable": true, "transition_levels": [{"charges": "+1/0", "above_valence_band_eV": 2.98, "below_conduction_band_eV": 0.03, "kind": "shallow donor"}], "formation_energy_with_fermi_level_at_valence_band_top_eV": {"+1": -1.27, "0": 1.71}, "formation_energy_with_fermi_level_in_mid_gap_eV": 0.24, "growth_for_these_energies": {"favours_the_defect": "most", "chemical_potentials_from_elements_at_0_K_eV": {"La": -4.97, "Zn": -0.21}, "in_equilibrium_with": ["the phases into which the crystal would decompose, in its place", "solid In₂O₃ from the Materials Project", "solid ZnO from the Materials Project", "solid ZnGa₂O₄ from the Materials Project", "solid InO from Alexandria", "solid La₃In₂Ga₃O₁₂ from the Materials Project"]}}, "ground_state": {"method": "r²SCAN", "program": "our DFT code", "energy_above_hull_meV_per_atom": 22, "magnetic_order": "none"}, "notes_on_the_results": {"notes": ["Aligned by the mean electrostatic potential, HSE06's valence-band top lies 0.96 eV below r²SCAN's, and its conduction-band bottom 0.29 eV above r²SCAN's, whose gap is 1.76 eV with the supercell's settings. Unless it is said below, a deep level stays put while those edges move, so its depth changes by that edge's shift.", "With r²SCAN, VASP also relaxed the states that are stable or nearly so in a larger supercell, of 175 atoms whose images lie 12.8 Å apart, and corrected them likewise. That changed their energies by −0.16 eV at +1. The results include those changes, while the structures and any other state's energy are the first cell's. Counting from the valence-band top, the first cell alone gave (+1/0) shallow, about 0.029 eV from the conduction-band bottom by a hydrogen-like model. A still larger cell might move the formation energy by up to as much again, either way.", "The level (+1/0) is shallow: no deeper state of its electron was found by a search that began in PBEsol, and a hydrogen-like model with a calculated band mass of 0.23 free-electron masses binds it by roughly 0.029 eV.", "At a charge of +1, it has 5 O at 2.20 to 2.56 Å, where Zn had 5 O at 1.97 to 2.52 Å.", "These energies put the crystal 22 meV per atom above its competing phases of other formulas, which is within the functional's error, so it is taken as level with them, which narrows the chemical potentials' range or fixes them.", "Where La has a partly filled d or f shell, its levels are less sure, since r²SCAN misplaces such a shell. At a charge of −1 the extra electrons spread widely from each of the search's usual starting structures that settled in PBEsol, whose conduction band lies too low. So four distorted starting structures were relaxed again at a k-point where that band lies 1.12 eV higher. None gave a settled structure with those electrons localised in the gap. A DX centre isn't ruled out.", "O₂ is taken as no richer than at 1000 K and 1 bar, and all else is at 0 K. With the Fermi level less than 1.27 eV above the valence-band top its energy is below zero, so it would form until it had pushed the Fermi level back.", "Only the nearest neighbours are listed, so longer bonds may be left out. HSE06 often makes so wide a gap too narrow, by a few tenths of an eV or, in the widest, by over 2 eV, so levels may lie further from one edge or both than is given, and one just inside the true gap may be missed. The edges' error also passes into the formation energies of charged states, and of those with a shallow or localised carrier.", "The functionals r²SCAN, HSE06 and DD-RSH-CAM agree that this defect can turn positive (a donor level), and that it is stable at a charge of +1 and 0. A level counts here however deep it is, and needn't dope the crystal. Further charges may be stable in each. The one level that can be compared is (+1/0): r²SCAN, HSE06 and DD-RSH-CAM make it shallow by the same hydrogen-like model, and differ by under 1% of the gap. These results aren't independent: each hybrid starts from r²SCAN's structures and spins and tries no other charge, and r²SCAN takes HSE06's band edges.", "Across a series of dopants on Zn's site in this crystal, r²SCAN, HSE06 and DD-RSH-CAM mostly agree on the trend of the levels that all three give as values. Among 15 dopants, 74 pairs of those levels have the same charges and lie at least 5% of the gap apart in some functional, and all three put 62 of these pairs in the same order. That leaves out any level that one of them doesn't settle, on which they may agree less. On whether a dopant can turn positive, negative, both or neither anywhere in the gap, they agree for 13 of the 15 whose stable charges all three give."]}, "run_times": {"this_property": ["Our DFT code, r²SCAN single point (7 atoms, 121 k-points): 4 s on 4 vCPUs (AMD EPYC).", "Our DFT code, HSE06 single point with band energies (7 atoms, 121 k-points, bands at 3 k-points): 31 s on 16 vCPUs (AMD EPYC).", "Our DFT code, r²SCAN single point with band energies (7 atoms, 432 k-points, bands at 4 k-points): 5 s on 4 vCPUs (AMD EPYC).", "Our DFT code, r²SCAN DFPT Γ-point phonons, permittivity and Born charges with their ground state (7 atoms, 256 k-points, further k-points of its own for the field's response): 15 s on 16 vCPUs (AMD EPYC).", "pydefect, finite-size charge corrections, 11 runs: 2 to 3 s each on 4 vCPUs (AMD EPYC), summing to 26 s.", "Its runs, timed or not, include those on the perfect crystal, and any on an element, but not those behind its hull of competing phases."]}}